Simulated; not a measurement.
{"film": "amorphous In–Ga–Sn–Zn oxide (In:Ga:Sn:Zn = 2:1:1:2)", "defect": "an oxygen vacancy", "series": "Oxygen vacancies in amorphous In–Ga–Sn–Zn oxide (In:Ga:Sn:Zn = 2:1:1:2), from site to site", "method": "Plane-wave PAW DFT in our DFT code, at the one k-point (¼, ¼, ¼) and at the film's own fixed lattice. r²SCAN found the structures, with the middle of a smooth cutoff at 330 eV in the searches and then at 540 eV. HSE06, DD-PBE0 and HISS are single points at those structures, at 510 eV. DD-PBE0 has 1/ε∞ = 0.259 of exact exchange, by the film's calculated ε∞, and HISS is a double range-separated hybrid. An even number of electrons was relaxed without spin, and then tested for a lower magnetic state in r²SCAN, but in the hybrids only at saddles with a narrow gap. \"HSE06, relaxed\" is no single point, but has each structure converged again in HSE06. At each charge DFT relaxed starting structures about the site, and for a full shell that stayed there a learned potential proposed more. The lowest form at the site was taken, which needn't be the lowest in the cell. Where hops were searched, it then settled, step by step, into any lower minimum that it reaches with its electrons kept, either over less than 0.2 eV or, if that minimum is no hop away, by a way no higher than its lowest hop. Values are for the settled form unless they say otherwise. A vacancy lies at that O site of the perfect film which is left over when all O are matched to those by the least movement, so it can move while trapped electrons stay on some of the same metals. An ionised one often settles at another site, and its main level then includes that move. Annealing, which wasn't done, would let an ionised one find lower sites and the glass close up further about it, and so raise its levels. Where no other start held two electrons, some moved metals or an O by 1 to 3 Å to make room for them, and how fast such a form arises is unknown. A formation energy has the Fermi level at the conduction edge, counts O from ½O₂ and H from ½H₂ at rest, and has Kumagai and Oba's correction for a charge's images. A level (q/q′) is the Fermi level at which those charges tie. Levels are counted from the same method's conduction edge in the perfect cell, with its atoms at rest, so a negative one is in the gap and a positive one in the band. That edge is at Γ, from a 2×2×2 mesh. Electrons that spread over more than a quarter of the atoms are the band's, and give no value. Atoms' shares and charges, lengths and harmonic wavenumbers are r²SCAN's. A free energy adds the ideal gas and three modes for each atom that comes or goes, and no other change in the film's vibrations or edges. To see whether the glass itself had relaxed, each full shell's form was undone, with any missing O put back in the best of up to 25 holes. A form one hop away wasn't, and may include such a gain. It's the end of one of the lowest few hops, and others may end lower. A metal counts as bonded to O and to H within 2.65 and 2.45 Å for In, 2.35 and 2.2 Å for Ga, 2.6 and 2.35 Å for Sn and 2.5 and 2.25 Å for Zn. A bond to O is broken or made if it passes that by 0.15 Å on both sides. Coordinates are in Å from the O, the vacant site, the H or the middle of two H.", "film's_making": "The film is modelled by 6 cubic and periodic cells of 145 atoms, with no surface and no hydrogen of their own. They're fully oxidised (In at +3, Ga at +3, Sn at +4, Zn at +2), so no cation dopes them, and they have no carriers. A learned potential cooled each from a melt, at 30 K/ps from 1,900 to 700 K, at no pressure. Its cations began mixed at random, and cells so small can't show whether they would separate. 1 more of this film's cells was dropped for beginning to crystallise. r²SCAN relaxed the cells to zero pressure, though a cube keeps a shear stress, mostly of 1 to 2 GPa, and aged them: it put a vacancy (neutral, and +2) or a proton at each O, or a hydride beside each metal atom, relaxed, undid that and relaxed again, and kept forms that were over 0.04 eV lower with no O–O or metal–metal bond. A wider search can still find lower ones. A sputtered or ALD film isn't made so, and its structure may differ.", "known_errors": "A random sample of defects was repeated, across some tens of amorphous oxides of In or Sn with various other cations. At the same structures, 34 r²SCAN levels differed in VASP by 0.03 eV, and 70 formation energies by 0.05 (root mean squares; 2 and 4% of the gap). From each method's conduction edge, 136 levels lay on average 0.53 eV higher in r²SCAN than in the RPA with G₀W₀'s edge, and 0.38 higher in HSE06 (20 and 14% of G₀W₀'s gap). DD-PBE0's and HISS's differed from the RPA's by 2 and 4% of it (root mean squares), though their gaps are 19 and 23% wider. None of those was a one-electron level, or that of a hydroxyl's own search. The following tests are of the same methods in amorphous In–Ga–Zn oxides, and not in this film. At 34 sites r²SCAN's search was repeated with twice the effort and another seed. Of their 60 forms, 49 kept their energy within 0.05 eV. Seven came out lower, by up to 0.4 eV (about 30% of r²SCAN's gap), and four higher, by up to 0.75. Forms in five compositions were relaxed again in cells eight times as large, in r²SCAN at the lower cutoff and with no new search. Some bare vacancies then gave their electrons to the band, and fell by 0.4 to 1.5 eV (30% of r²SCAN's gap or more), so the small cell can hold forms that a film wouldn't. They were all three neutral ones whose filled level lay within 0.3 eV of the conduction edge, three of 13 from there to 0.7, and seven of nine at +1 within 0.6, but none of 13 deeper forms. With electrons kept at the defect, 39 levels moved by 0.05 eV (root mean square; 4% of that gap), and 81 formation energies by 0.06, but 20 others, in which more than five atoms move over 0.5 Å, by 0.18 (15%). Where the ionised vacancy barely stays at its site, how far it settles depends on the search. ", "lab_check": "Nothing that this method gives for defects in this film has been checked against measurements. Against six measured amorphous oxides with Sn or Mg, HSE06's gaps were on average 31% too narrow, and HISS's and DD-PBE0's 12 and 15% off (root mean squares). What follows is of the same method in oxides of In, Ga and Zn alone. We found no measured thermodynamic level or formation energy of this defect in an amorphous film, so those and their trends with composition are unchecked. In crystalline ZnO, each method makes the vacancy deep, with no stable +1 charge, as is observed. Its filled level's depth there was 32% (1.0 eV) less than its absorption peak's energy in HSE06, which misses our bar of 0.8 eV, and 9 to 11% less in DD-PBE0 and HISS. With no bar set, 53 neutral vacancies' filled levels in amorphous InGaZnO₄ were compared with the mean optical depths of states in two sorts of transistor, which were put down to vacancies only by comparison with DFT. On average HSE06's were 17 and 31% too shallow, DD-PBE0's 36 and 13% too deep, and HISS's within 15%. HSE06's gap of amorphous InGaZnO₄ is 21% under measured ones, and DD-PBE0's and HISS's are 8 to 9% over.", "cell": {"atoms": "In20 Ga10 Sn10 Zn20 O85", "side_Å": 12.07, "film's_density_g/cm³": 6.36}, "site": "cell 1, site 135 (InSn2Zn), an O that was chosen at random, apart from its cell's others", "that_O_in_the_perfect_film": {"its_metals_(and_how_many_O_each_has)": "Zn at 2.02 Å (5 O), Sn at 2.16 Å (6 O), In at 2.17 Å (6 O), Sn at 2.20 Å (6 O)", "Bader_charge_e": -1.32, "electron's_potential_energy_over_the_mean_at_O_eV": -0.04, "atoms_within_3.5_Å_xyz": "O 0.00 0.00 0.00; Zn 0.44 -0.18 1.97; Sn 1.15 -1.74 -0.54; In -2.15 0.26 0.16; Sn 0.52 2.13 -0.14; O 2.07 -1.10 1.17; O 0.28 1.74 -2.11; O 0.70 1.83 1.96; O -1.45 2.35 0.35; Zn -0.32 0.05 -2.81; O -0.15 -1.96 -2.10; O -0.06 -3.00 0.51; O -2.15 -0.10 -2.17; O -1.97 0.07 2.38; O 2.46 -0.66 -1.78; O -2.84 -1.70 0.07; Zn -2.18 -2.00 -1.77; O 2.56 2.34 -0.35"}, "cell's_gap_eV": {"r²SCAN": 1.35, "HSE06": 2.42, "DD-PBE0": 3.2, "HISS": 3.37, "HSE06, relaxed": 2.49}, "calculated_static_permittivity_in_the_correction": 14.9, "charges": [{"charge": "+2", "starting_structures": "30, of which 5 went to another place or bonding", "has_settled_at_another_O_site": {"its_metals_(and_how_many_O_each_has)": "Sn at 2.07 Å (6 O), In at 2.15 Å (5 O), In at 2.16 Å (6 O), In at 2.38 Å (6 O)", "Bader_charge_e": -1.31, "electron's_potential_energy_over_the_mean_at_O_eV": 0.12}, "from_the_chosen_site_Å": 5.37, "film's_change": {"furthest_move": "O by 1.64 Å", "move_over_0.5_Å": "9 O, 4 Zn and 1 In", "bonds_broken": "2 In–O, 1 Ga–O, 1 Sn–O and 5 Zn–O", "bonds_made": "4 In–O, 1 Ga–O, 2 Sn–O and 3 Zn–O"}, "atoms_within_3.5_Å_xyz": "O -1.58 0.12 -0.32; In -0.28 0.44 -2.03; Sn -0.43 -0.83 1.90; O 1.56 -0.53 1.72; O 1.65 -0.09 -1.79; O -0.52 1.19 2.25; O -0.53 -2.48 0.76; O -0.12 2.37 -1.17; In -1.67 2.02 0.61; In 2.75 -0.27 0.01; O 2.68 1.95 0.18; O -2.44 -0.98 2.25", "formation_energy_eV": {"r²SCAN": 2.45, "HSE06": 2.5, "DD-PBE0": 3.2, "HISS": 3.54, "HSE06, relaxed": 2.55}, "of_which_the_images'_correction_in_r²SCAN_eV": 0.41, "formation_energy_at_the_chosen_site,_before_it_settles_eV": {"r²SCAN": 2.93, "HSE06": 3.07, "DD-PBE0": 3.77, "HISS": 4.23, "HSE06, relaxed": 3.1}}, {"charge": "+1", "starting_structures": "4, of which 4 gave electrons to the conduction band", "no_form": "r²SCAN found none here, and the hybrids weren't tried."}, {"charge": "0", "starting_structures": "36, of which 23 gave electrons to the conduction band", "trapped_electrons": {"of_the_highest_filled_level": "Sn with 4 O has 21% (and gains 0.93 e), In with 5 O has 9% (and gains 0.26 e)", "closest_of_those_metals": "Sn–In at 3.01 Å, against 3.93 in the perfect film"}, "film's_change": {"furthest_move": "Zn by 1.29 Å", "move_over_0.5_Å": "2 Zn, 1 Sn and 4 O", "bonds_broken": "1 In–O, 1 Ga–O, 2 Sn–O and 1 Zn–O", "bonds_made": "1 In–O, 1 Ga–O and 2 Zn–O"}, "atoms_within_3.5_Å_xyz": "Sn 0.59 -1.11 -0.43; In -2.05 0.23 0.09; O 1.61 -0.77 1.31; Sn 0.55 2.44 -0.09; Zn 0.22 -0.01 2.53; O 0.33 1.80 -2.00; O -1.45 2.38 0.27; O 0.64 1.96 1.93; O -0.08 -2.92 0.37; Zn -0.26 0.23 -2.95; O -0.02 -2.03 -2.21; O -1.90 -0.04 2.33; O 2.44 -0.71 -1.61; O -2.03 -0.09 -2.32; O -2.77 -1.74 -0.12; Zn -2.01 -2.03 -1.98", "trapped_electrons'_Kohn–Sham_level_eV": {"r²SCAN": -0.63, "HSE06": -1.25, "DD-PBE0": -1.98, "HISS": -1.87, "HSE06, relaxed": -1.29}, "formation_energy_eV": {"r²SCAN": 4.23, "HSE06": 3.9, "DD-PBE0": 3.93, "HISS": 4.32, "HSE06, relaxed": 3.88}}], "level_(+2/0)_from_the_conduction_edge_eV": {"r²SCAN": 0.89, "HSE06": 0.7, "DD-PBE0": 0.36, "HISS": 0.39, "HSE06, relaxed": 0.67}, "stable_charge_at_the_conduction_edge,_before_any_hop": {"r²SCAN": "+2", "HSE06": "+2", "DD-PBE0": "+2", "HISS": "+2", "HSE06, relaxed": "+2"}, "those_methods_agree_on_it": true, "levels_with_every_charge_at_the_chosen_site_eV": {"(+2/0)": {"r²SCAN": 0.65, "HSE06": 0.41, "DD-PBE0": 0.08, "HISS": 0.05, "HSE06, relaxed": 0.39}}, "repeats": [{"method": "Exact exchange with RPA correlation in our DFT code, on r²SCAN's orbitals, with a screening cutoff of 200 eV and at the same k-point and structures. The program warns of so coarse a mesh, but in one InGaZnO₄ cell a 2×2×2 one moved a level and two barriers by under 0.01 eV (about 1% of a barrier). The gap and the edge are G₀W₀'s, on r²SCAN, with a 2×2×2 mesh and a screening cutoff of 100 eV, and the images' correction is r²SCAN's.", "cell's_gap_eV": 2.8, "level_(+2/0)_from_the_conduction_edge_eV": 0.33}], "note_on_the_runs": "A run of rough relaxations has up to four, with the time of all and the steps of the longest.", "run_times": ["rough r²SCAN relaxations of a search, in our DFT code, 44 runs (144 to 145 atoms): 44 to 1,686 s each on 4 vCPUs (AMD EPYC, Intel Xeon).", "relaxations with a learned potential, and not DFT, 2 runs (144 atoms): 7 to 10 s each on one shared H100.", "r²SCAN relaxation and single point, in our DFT code, 4 runs (144 to 145 atoms): 132 to 189 s each on 8 vCPUs (AMD EPYC).", "single points in HSE06, DD-PBE0, HISS, with the search for lower states, in our DFT code, 4 runs (144 to 145 atoms): 38 to 58 s each on one H100.", "HSE06 relaxation and single point, in our DFT code, 4 runs (144 to 145 atoms): 21 to 34 s each on one H100.", "the molecule O₂ in each method, in our DFT code (2 atoms): 82 s on one H200.", "r²SCAN force constants by finite differences, in our DFT code (145 atoms): 311 s on 8 vCPUs (Intel Xeon).", "single point with r²SCAN, then GW, in our DFT code (145 atoms): 33 s on one H100.", "single point with r²SCAN, then the RPA, in our DFT code, 2 runs (144 atoms): 64 to 67 s each on one H100.", "single points in r²SCAN, HSE06, DD-PBE0, HISS, with the search for lower states, in our DFT code (145 atoms): 96 s on one H100.", "single points in HSE06, with the search for lower states, in our DFT code (145 atoms): 31 s on one H100."]}